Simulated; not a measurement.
{"formula": "LaAgSb2", "space_group": "P4/nmm", "property": "relaxed structure and ground state", "method": {"name": "r²SCAN+rVV10", "program": "dft", "spin_orbit_shift_from": {"band gap": "r²SCAN+rVV10+SOC", "formation energy": "r²SCAN+rVV10+SOC"}, "in_general": "The crystal is relaxed with density functional theory in a plane-wave PAW code, using r²SCAN+rVV10, with spin. That is r²SCAN, a meta-GGA functional, with the nonlocal rVV10 term for dispersion forces. DFT starts from a learned potential's guess (PET-MAD or PET-OMat) where that lies near the starting structure, and from the starting structure too where the guess goes far. A few collinear magnetic orders are tried wherever a moment survives, and the relaxation keeps the starting symmetry unless such an order lowers it. All this is at 0 K, for perfectly ordered crystals, without zero-point energy, spin–orbit coupling or a Hubbard U."}, "structure": {"origin_choice": 2, "cell": {"a": 4.388, "c": 10.976}, "sites": [["La", "2c", 0.25, 0.25, 0.2612], ["Ag", "2a", 0.75, 0.25, 0], ["Sb", "2b", 0.75, 0.25, 0.5], ["Sb", "2c", 0.25, 0.25, 0.832]], "relaxed_in": "r²SCAN+rVV10", "starting_structure": "a calculated one from the Materials Project", "before_relaxation": {"space_group": "P4/nmm", "origin_choice": 2, "cell": {"a": 4.403, "c": 11.067}, "sites": [["La", "2c", 0.25, 0.25, 0.263], ["Ag", "2a", 0.75, 0.25, 0], ["Sb", "2b", 0.75, 0.25, 0.5], ["Sb", "2c", 0.25, 0.25, 0.8333]]}}, "values": {"volume_Å3_per_atom": 26.41, "density_g_per_cm3": 7.71, "formation_energy_eV_per_atom": -0.86, "cohesive_energy_eV_per_atom": 4.11, "band_gap_eV": 0.0, "formation_energy_with_spin_orbit_eV_per_atom": -0.863, "band_gap_with_spin_orbit_eV": 0.0, "magnetic_order": "none"}, "notes_on_the_results": {"notes": ["Relaxed LaAgSb₂: space group P4/nmm, 8 atoms in the primitive cell, 26.41 Å³ per atom, 7.71 g/cm³", "Neighbours: La has 8 Sb (4 at 3.27 and 4 at 3.42 Å) and 4 Ag at 3.61 Å [distorted cuboctahedron]. Ag has 4 Sb at 2.87 Å, 4 Ag at 3.10 Å and 4 La at 3.61 Å. Sb1 has 4 Sb at 3.10 Å and 4 La at 3.42 Å. Sb2 has 4 Ag at 2.87 Å and 4 La at 3.27 Å.", "Formation energy: −0.860 eV per atom, from double hcp La (space group P6_3/mmc), fcc Ag (space group Fm-3m) and rhombohedral Sb (space group R-3m).", "Magnetism: no moments. No lower state came from starting with parallel spins.", "Band gap (r²SCAN+rVV10): none, so it is a metal. Its electrons could fill whole bands, but these overlap the next by at least 0.81 eV. The density of states at the Fermi level, averaged over about 0.1 eV, is 0.17 per eV per atom.", "In r²SCAN+rVV10 it is a metal with spin–orbit coupling and without it. The coupling lowers the density of states at the Fermi level by 0.01 per eV per atom, to 0.16.", "In r²SCAN+rVV10 the coupling lowers the formation energy by 0.003 eV per atom, to −0.863."]}, "run_times": {"this_calculation": ["r²SCAN+rVV10 single point, 5 runs (8 atoms): from 9 s (75 k-points, spin-polarised) to 16 s (144 k-points, spin-polarised, light settings) on 4 vCPUs (AMD EPYC), summing to 63 s.", "r²SCAN+rVV10 relaxation, 2 runs (8 atoms): 8 s (196 k-points, 6 steps) and 12 s (384 k-points, 4 steps) on 16 vCPUs (AMD EPYC).", "r²SCAN+rVV10 single point with band energies (8 atoms, 200 k-points, bands at 121 k-points): 8 s on 16 vCPUs (AMD EPYC).", "r²SCAN+rVV10 single point with density of states (8 atoms, 147 k-points, 1,176-point k-mesh for the density of states): 10 s on 16 vCPUs (AMD EPYC).", "r²SCAN+rVV10+SOC single point with density of states (8 atoms, 147 k-points, 1,176-point k-mesh for the density of states): 25 s on 16 vCPUs (AMD EPYC).", "Together these used 21 vCPU-minutes."]}}